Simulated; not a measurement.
{"fragment": "CH3CH2CH2C", "formula": "C4H7", "face": "RuAl(110)", "about": "Part of a network of reactions for the thermal atomic layer deposition of RuAl on itself. The slab was cut from the crystal at rev-vdW-DF2's lattice (a = 2.993 Å), and is 6.3 Å thick, with its lowest 50% of atoms held and Al and Ru outermost. In rev-vdW-DF2 its surface energy is 42% above that of the lowest face that was tried, (100), at chemical potentials midway between those of the film's equilibria with its two neighbouring solids. In rev-vdW-DF2's tests of this slab with Cl, CO and an adatom, a finer k-mesh than the energies' moved an energy of adsorption by up to 0.007 eV (0.4%), a wider cell (where the site was the same) by 0.01 eV (0.6%), and more held layers by 0.05 eV (2.7%), where the percentages are of those energies' mean size. The clean slab has no moment in rev-vdW-DF2, but r²SCAN+rVV10 has a magnetic state that is 1 meV an atom lower, which isn't used.", "method": "Plane-wave PAW DFT. rev-vdW-DF2 made the structures and vibrations, from starts that learned potentials proposed, and r²SCAN+rVV10, optB88-vdW and RPBE are single points on those structures. optB88-vdW is close kin to rev-vdW-DF2, so their agreement shows little, and RPBE has no dispersion, so it binds large fragments too weakly. A star marks what is adsorbed. Each fragment is alone in its cell on a clean face, where a film that grows is crowded and rough. Energies are electronic, with no zero-point energy unless they say so. The slab is Al32Ru32, with its lowest 32 atoms held, in a cell of 1.01 nm² by 25 Å, with a dipole correction. Its k-mesh is 2×2 shifted for structures and 3×3 for energies, which are extrapolated from a Gaussian smearing of 0.2 eV. Each energy had a search for lower electronic states. rev-vdW-DF2's also tested for a magnet, and the other methods have spin only where it found one. Free molecules and solids were relaxed in rev-vdW-DF2 too, in cells and meshes of their own, and each method has one cutoff for them and the slab. Atoms count as bonded within 1.22 times the sum of their covalent radii plus 0.1 Å, and hollows of different stacking aren't told apart. Wavenumbers are with the slab held still, so by the reduced mass the stretch of a bond to one of its atoms is too low, by up to about half where that atom is much the lighter.", "search": "The learned potential PET-MAD relaxed 112 starts, which were made by docking it at random sites. It then tried 64 changes to the lowest. Another learned potential relaxed 144 more starts. DFT relaxed 5 of the proposed structures.", "known_errors": ["Against 9 binding energies of H, O and small molecules on Ru, Rh and Ir, derived from measurements, the mean absolute error was 0.33 eV (29% of the mean size) in rev-vdW-DF2, 0.49 (43%) in r²SCAN+rVV10, 0.33 (29%) in optB88-vdW and 0.29 (25%) in RPBE. In rev-vdW-DF2, all of them were too strong. RPBE's error is mostly that of NH₃ and two alkanes, which it binds too weakly or not at all. In rev-vdW-DF2, 7 differences between them of over 0.2 eV (0.61 on average) were 25% off, and 100% had the right sign. So rev-vdW-DF2 missed our pass mark (0.2 eV and 25%, with differences under 50% off and 85% right in sign). Trends between faces are barely tested. No measured case had a halogen, a precursor or a large ligand, or was on Mo or a compound.", "A random 75 early fragments were searched again, about three times as hard and from another seed. In rev-vdW-DF2 that found a state over 0.1 eV lower (3% of a mean formation energy) in 6 of them, by at most 0.8 eV. The larger ones among them had had about 50 to 65 starts on PET-MAD, where later ones have 112."], "first_starts_that_became_something_else_on_PET-MAD": {"CH3CH2CHC* + H*": 1, "CH3CH2CCH* + H*": 1}, "formation_energy_eV": {"reaction": "4 CH4(g) → CH3CH2CH2C* + 4.5 H2(g)", "rev-vdW-DF2": 2.07, "r²SCAN+rVV10": 2.26, "optB88-vdW": 2.1, "RPBE": 3.3, "range": "1.23 eV, 51% of their mean size (0.19 eV without RPBE)", "signs": "agree"}, "in_rev-vdW-DF2": {"bonded": "C to 2 Al and 2 Ru", "bonds_to_the_slab_Å": {"C1–Ru(s)": [1.93, 1.94], "C1–Al(s)": [2.48, 2.52]}, "own_bonds_Å": {"C1–C2": 1.51, "C2–C5": 1.54, "C5–C8": 1.52}, "bader_charge_e": -0.6, "bader_charges_e": {"C1": -0.71, "C2": 0.04, "C5": 0.06, "C8": 0.01}, "work_function_eV": {"clean": 4.91, "with_it": 4.36}, "d_band_centre_of_the_bonded_atoms_when_clean_eV": -0.83, "largest_move_of_a_slab_atom_Å": 0.1, "wavenumbers_cm-1": "42 56 87 137 164 248 301 369 461 593 754 820 861 983 1033 1049 1062 1187 1226 1276 1315 1358 1388 1416 1429 1436 2821 2891 2911 2933 2952 2968 3006", "poses_and_their_eV_above_it_on_the_structures_mesh": [["C to 2 Al and 2 Ru", 0.0], ["C to 2 Al and 2 Ru", 0.02]], "structure_Å": "C1 0.00 0.00 1.26; C2 -0.06 -0.13 2.76; H3 0.89 -0.59 3.09; H4 -0.87 -0.84 3.02; C5 -0.27 1.20 3.51; H6 -0.54 0.96 4.55; H7 -1.15 1.72 3.08; C8 0.95 2.11 3.49; H9 0.76 3.07 3.98; H10 1.25 2.34 2.44; H11 1.81 1.63 3.97; Al(s) -1.77 1.28 0.00; Al(s) 1.75 -1.22 -0.01; Ru(s) 0.86 1.26 0.07; Ru(s) -0.89 -1.21 0.03"}, "run_times": ["a search for a fragment's poses with the learned potential PET-MAD (75 atoms): 470 s on 16 vCPUs (Intel Xeon).", "relaxations with a learned potential, and not DFT (75 atoms): 15 s on one shared H100.", "rev-vdW-DF2 relaxation of a slab, 6 runs (64 to 75 atoms): 22 to 206 s each on 16 vCPUs (AMD EPYC, Intel Xeon).", "rev-vdW-DF2 single point on a slab, with a search for lower electronic states, 3 runs (64 to 75 atoms): 15 to 615 s each on 16 vCPUs (AMD EPYC, Intel Xeon).", "r²SCAN+rVV10 single point on a slab, with a search for lower electronic states, 2 runs (64 to 75 atoms): 112 to 202 s each on 16 vCPUs (AMD EPYC, Intel Xeon).", "optB88-vdW single point on a slab, with a search for lower electronic states, 2 runs (64 to 75 atoms): 29 to 106 s each on 16 vCPUs (AMD EPYC, Intel Xeon).", "RPBE single point on a slab, with a search for lower electronic states, 2 runs (64 to 75 atoms): 24 to 53 s each on 16 vCPUs (AMD EPYC, Intel Xeon).", "rev-vdW-DF2 force constants of an adsorbate by finite differences in the DFT code, 2 runs (75 atoms): 331 to 942 s each on 16 vCPUs (AMD EPYC, Intel Xeon)."]}